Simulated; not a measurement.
{"formula": "CoP3", "space_group": "Im-3", "property": "relaxed structure and ground state", "method": {"name": "PBE+D3", "program": "dft", "in_general": "The crystal is relaxed with density functional theory in a plane-wave PAW code, using PBE+D3, with spin. That is PBE, a GGA functional, with the D3(BJ) correction for dispersion forces. DFT starts from a learned potential's guess (PET-MAD or PET-OMat) where that lies near the starting structure, and from the starting structure too where the guess goes far. A few collinear magnetic orders are tried wherever a moment survives, and the relaxation keeps the starting symmetry unless such an order lowers it. All this is at 0 K, for perfectly ordered crystals, without zero-point energy, spin–orbit coupling or a Hubbard U."}, "structure": {"cell": {"a": 7.64}, "sites": [["Co", "8c", 0.25, 0.25, 0.25], ["P", "24g", 0, 0.1464, 0.3477]], "relaxed_in": "PBE+D3", "starting_structure": "a measured one from the Crystallography Open Database", "before_relaxation": {"space_group": "Im-3", "cell": {"a": 7.711}, "sites": [["Co", "8c", 0.25, 0.25, 0.25], ["P", "24g", 0, 0.1451, 0.349]]}}, "values": {"volume_Å3_per_atom": 13.93, "density_g_per_cm3": 4.52, "formation_energy_eV_per_atom": -0.606, "band_gap_eV": 0.0, "magnetic_order": "none"}, "measured": ["Measured at an unlisted temperature: a = 7.711 Å (Jeitschko et al., Zeitschrift für anorganische und allgemeine Chemie 626, 1112, 2000; COD 1526482). The relaxed volume is 2.7% smaller. In the measured cell, the relaxed fractional coordinates put every atom within 0.02 Å of its measured place."], "notes_on_the_results": {"notes": ["Relaxed CoP₃: space group Im-3, 16 atoms in the primitive cell, 13.93 Å³ per atom, 4.52 g/cm³", "Neighbours: Co has 6 P at 2.20 Å [CoP₆ octahedron, angles 84 to 96°]. P has 2 Co at 2.20 Å and 2 P at 2.24 and 2.33 Å. The shortest Co–Co distance is 3.82 Å.", "Formation energy: −0.606 eV per atom, from ferromagnetic hcp Co (space group P6_3/mmc) and black P (space group Cmce; measured enthalpies start from red P or else from white P, which lies higher).", "Magnetism: no moments. No lower state came from starting with parallel spins.", "Band gap (PBE+D3): none, as the valence and conduction bands overlap, by at least 0.13 eV. The density of states at the Fermi level, averaged over about 0.1 eV, is 0.04 per eV per atom."]}, "run_times": {"this_calculation": ["PBE+D3 single point, 5 runs (16 atoms): from 3 s (6×6×6 k-mesh, light settings) to 32 s (6×6×6 k-mesh, spin-polarised, light settings) on 4 vCPUs (AMD EPYC), summing to 74 s.", "PBE+D3 relaxation (16 atoms, 6×6×6 k-mesh, 5 steps): 39 s on 4 vCPUs (AMD EPYC).", "PBE+D3 single point with band energies, 2 runs (16 atoms, 6×6×6 k-mesh): 6 s (bands at 12 k-points) and 10 s (bands at 57 k-points) on 4 vCPUs (AMD EPYC).", "PBE+D3 single point with band energies (16 atoms, 6×6×6 k-mesh, bands at 214 k-points): 7 s on 16 vCPUs (AMD EPYC).", "s-dftd3, D3 dispersion energies at several volumes (16 atoms): 1 s on 4 vCPUs (AMD EPYC).", "Together these used 11 vCPU-minutes."]}}